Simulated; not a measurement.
{"formula": "La2FeRuSi2", "space_group": "P-4m2", "property": "Bader charges", "method": {"name": "r²SCAN, with Bader's analysis of the density", "program": "our DFT code", "known_error": "In our tests on over 100 crystals, our DFT code's and VASP's mean charges of an element differed by 0.01 e in the median, and by about 0.3 e at most, in perchlorates, where our DFT code's match a calculation with all the electrons."}, "notes": ["A Bader charge is not an oxidation state: in a salt it's usually smaller, and in an alloy it also counts how the atoms share the space.", "Our own script averages the atoms' charges, and gives any maximum of the density on a bond between two like atoms of a non-metal or metalloid to those atoms.", "Electrons between the atoms, as in an electride, count as an atom's unless the density has a maximum there.", "The remaining notes are on the crystal's structure and ground state.", "r²SCAN puts the magnetic metals Cr, Fe and Co too low in energy beside many of their compounds, so one that has been made can seem unstable, most of all where that element is among its competing phases.", "r²SCAN can give a metal moments that are too large, or that the real one lacks, and can choose the wrong order."], "values": {"mean_charges_e": {"La": 1.23, "Fe": -0.27, "Ru": -1.16, "Si": -0.52}, "mean_basin_volumes_Å3": {"La": 25.7, "Fe": 13.6, "Ru": 18.9, "Si": 20.6}}, "structure": {"cell": {"a": 4.19, "c": 7.124}, "sites": [["La", "2g", 0, 0.5, 0.3116], ["Fe", "1a", 0, 0, 0], ["Ru", "1b", 0.5, 0.5, 0], ["Si", "2g", 0, 0.5, 0.8377]], "relaxed_in": "r²SCAN", "starting_structure": "a calculated one from the Open Quantum Materials Database"}, "ground_state": {"method": "r²SCAN", "program": "our DFT code", "energy_above_hull_meV_per_atom": 75, "magnetic_order": "antiferromagnetic"}, "run_times": {"this_property": ["Our DFT code, r²SCAN single point with Bader charges (12 atoms, 392 k-points, spin-polarised): 42 s on 16 vCPUs (AMD EPYC)."]}}